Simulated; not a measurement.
{"formula": "Co6Ga5", "space_group": "C2/m", "property": "orbital make-up of the electronic states", "method": {"name": "r²SCAN, with Löwdin's projections of the states", "program": "our DFT code", "known_error": "In our tests on 61 crystals, our DFT code and VASP agreed within 0.05 eV on a centre and 1 point on a share nine times in ten, but another choice of orbitals often changes a share by 10 to 60% of itself, and typically moves a centre by 0.1 eV, or by 0.3 for an early metal's d and 0.7 for a metal's p."}, "notes": ["Our DFT code projects the states on free atoms' orbitals, made orthogonal by Löwdin's method, and our own script averages over energy, so counts and shares are approximate.", "A shell's centre is the mean energy of the middle 80% of its filled states, over all its element's atoms, and its marks are the means around their 10% and 90% points. Its count includes its share of the bonds, so a formally empty shell has one too.", "Energies are from the Fermi level, and states are counted down to −12 eV, or −17 for Ga 4s and Ga 4p. A shell may have gaps between its marks, so its centre is a mean and needn't be a level. Weight in a distant band can pull a mark far out, and the centre too.", "Densities of states are of both spins, and are converged to about 5%, except beside narrow peaks and in dips. Those at the Fermi level are averaged over about 0.1 eV, so beside a steep edge they take in its tail.", "The rest of the states lies in shells that aren't named, such as most elements' outer s, or in no orbital, as between the atoms. Most metals' empty p shells aren't projected on, so their neighbours' counts and shares take in part of that weight.", "The remaining notes are on the crystal's structure and ground state.", "r²SCAN puts the magnetic metals Cr, Fe and Co too low in energy beside many of their compounds, so one that has been made can seem unstable, most of all where that element is among its competing phases.", "r²SCAN can give a metal moments that are too large, or that the real one lacks, and can choose the wrong order."], "structure": {"cell": {"a": 9.758, "b": 7.954, "c": 7.541, "beta": 109.75}, "sites": [["Co", "4e", 0.25, 0.25, 0], ["Co", "4g", 0, 0.2375, 0], ["Co", "4i", 0.0868, 0, 0.7983], ["Co", "4i", 0.3743, 0, 0.486], ["Co", "8j", 0.2187, 0.2598, 0.3259], ["Ga", "4i", 0.1312, 0, 0.4954], ["Ga", "4i", 0.1658, 0, 0.1448], ["Ga", "4i", 0.3578, 0, 0.8913], ["Ga", "8j", 0.0417, 0.3004, 0.7051]], "relaxed_in": "r²SCAN", "starting_structure": "a guess, made by putting other elements into another crystal's structure, and relaxing or resizing it with learned potentials"}, "values": {"filled_shells": {"Co 3d": {"electrons_per_atom": 7.8, "centre_eV": -2.43, "lower_mark_eV": -4.4, "upper_mark_eV": -0.8}, "Ga 4s": {"electrons_per_atom": 1.2, "centre_eV": -7.09, "lower_mark_eV": -10.2, "upper_mark_eV": -2.8}, "Ga 4p": {"electrons_per_atom": 2.4, "centre_eV": -4.12, "lower_mark_eV": -8.6, "upper_mark_eV": -1.1}}, "states_at_the_fermi_level_per_eV_per_atom": 0.31, "mean_states_per_eV_per_atom_in_ranges_from_the_fermi_level": {"−1.5 to 0 eV": 0.81, "−0.3 to 0 eV": 0.43, "0 to 0.3 eV": 0.61, "0 to 1.5 eV": 0.62}, "shares_at_the_fermi_level_percent": {"Co 3d": 68, "Ga 4p": 23, "Ga 4s": 4, "the rest": 5}, "states_at_the_fermi_level_per_eV_per_atom_of_its_element": {"Co 3d": 0.38, "Ga 4s": 0.028, "Ga 4p": 0.16}}, "ground_state": {"method": "r²SCAN", "program": "our DFT code", "energy_above_hull_meV_per_atom": 47, "magnetic_order": "ferromagnetic"}, "notes_on_the_results": {"notes": ["Within 1.5 eV of the Fermi level the density of states, per eV and atom and averaged over about 0.1 eV, is highest (1.10) at the lower end of that range. Within 1.5 eV of the Fermi level it is lowest (0.30) at the upper end of that range."]}, "run_times": {"this_property": ["Our DFT code, r²SCAN single point with density of states (22 atoms, 180 k-points, 1,210-point k-mesh for the density of states, spin-polarised): 6.2 min on 16 vCPUs (AMD EPYC)."]}}